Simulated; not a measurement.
{"material": "amorphous Sn₀.₉Zr₀.₁O₂ on monolayer MoSe₂", "family": "amorphous insulators on monolayer channels", "design": {"channel": "MoSe2", "host": "Sn", "guest": "Zr", "share": 0.1, "nitrogen": 0}, "what": "one periodic stack of amorphous Sn₀.₉Zr₀.₁O₂ and monolayer MoSe₂, with two interfaces", "formula": "Mo12Sn39Zr4H8O90Se24", "method": "A stack is periodic, with one perfect trigonal prismatic sheet of 12 formula units between the two faces of a film of the insulator. The film was melted and quenched alone by the learned potential PET-MAD, with every mass set to 25 u, and four hydrogens on each face, which extra anions balance (two H₂O in an oxide). Restraints kept it within 21 Å, the anions apart, and each hydrogen on an anion near its face. That potential, with D3's dispersion, laid the sheet on the film and set the stack's height. Then r²SCAN+rVV10 relaxed its atoms for up to about eight steps at Γ, and r²SCAN at one other k-point lined up the sheet and the film's middle by the potentials at their atoms. The insulator's edges are medians over 6 cells of the glass alone, which PET-MAD quenched and r²SCAN relaxed. They are from PBE0 with 1/ε∞ of exact exchange, in one snapshot of PET-MAD's zero-point and 300 K vibrations. The sheet is cut from the 2H crystal, as r²SCAN+rVV10 relaxes that. Its edges are the free sheet's in HSE06, each moved as spin–orbit coupling moves r²SCAN's. The code is our DFT code, but for the crystal, the spin–orbit shifts and the glass's ε∞, which are VASP's.", "check_against_measurements": {"summary": "This method failed its check, against 20 barriers for holes by photoemission on MoS₂ and WS₂ of one or more layers. A change of insulator was 1.31 eV off (root mean square), where 0.5 was allowed and predicting no change gives 1.28. The values were 1.0 eV off, and the worst, one each of TiO₂ and ZnO, 2.5 eV. Three changes of channel on silica were 0.95 eV off, against 0.57. Six conduction edges by internal photoemission were from 0.4 eV too low to 1.4 eV too high. These figures are from before hydrogen was tethered to the anions in the melt. The channel's gap, which the barrier for electrons subtracts, is unchecked, as are the density, the permittivity and the bonds.", "properties": {}}, "caveats": ["The barriers rest on the dipoles of the film's faces, which the potential and the assumed amount of hydrogen set, and the standard errors leave that out. The potential feels no long-range field, and nothing keeps a film unpolarised. So a stack's barriers are for the film's middle, between faces whose own can differ by 2 eV. An insulator that is grown on a sheet may meet it quite differently, and its screening of the sheet's gap isn't included.", "A stack has a gap if r²SCAN gives it over 0.3 eV at its one k-point. The others are averaged in, and the mean is unsound if they are the majority.", "By our own rule, a cell is partly crystallised if its cations' strongest Bragg peak is over half a perfect crystal's. Glassy ones have 0.15 to 0.4 of it, and some lie between.", "The hybrid's gaps of these glasses can miss those of real films by about 2 eV either way. Silica's is 9.9 eV against a measured 8.9 (Afanas'ev and Stesmans, 2000).", "The quick quench leaves defects in some films, such as molecules of water, or silicon with under four anions."], "this_stack": {"electron_barrier_ev": -1.752, "hole_barrier_ev": 3.438, "r2scan_gap_at_one_k_point_ev": 0.218}, "mean_of_all_stacks": {"electron_barrier_ev": -1.547, "hole_barrier_ev": 3.233, "percent_with_a_gap": 62.5}, "partly_crystallised": false, "strongest_bragg_peak_of_the_cations": 0.235, "closest_pair_across_without_hydrogen": {"atoms": "Se–O", "angstrom": 2.94}, "hydrogens_on_no_anion": 0, "quench_ps": 15.0, "structure_from_learned_potential": {"lattice_angstrom": [[11.46, 0.0, 0.0], [-5.73, 9.924, 0.0], [0.0, 0.0, 27.104]], "sites_fractional": [["Mo", 0.1547, 0.6447, 0.0651], ["Se", 0.8235, 0.3101, 0.0053], ["Se", 0.8242, 0.3129, 0.1244], ["Mo", 0.3201, 0.9772, 0.0642], ["Se", 0.9888, 0.6451, 0.0033], ["Se", 0.9874, 0.6448, 0.126], ["Mo", 0.1545, 0.1433, 0.0651], ["Se", 0.8206, 0.8118, 0.004], ["Se", 0.8217, 0.8106, 0.1267], ["Mo", 0.3214, 0.4778, 0.0654], ["Se", 0.9866, 0.143, 0.005], ["Se", 0.9887, 0.144, 0.1266], ["Mo", 0.487, 0.811, 0.0663], ["Se", 0.1558, 0.4783, 0.0041], ["Se", 0.1555, 0.4786, 0.1267], ["Mo", 0.4871, 0.3099, 0.0645], ["Se", 0.1537, 0.9776, 0.0032], ["Se", 0.1543, 0.977, 0.1259], ["Mo", 0.6547, 0.6451, 0.0653], ["Se", 0.3205, 0.3109, 0.0037], ["Se", 0.3215, 0.31, 0.1261], ["Mo", 0.8201, 0.9766, 0.066], ["Se", 0.4875, 0.6456, 0.0047], ["Se", 0.4883, 0.6442, 0.1268], ["Mo", 0.6531, 0.1424, 0.0652], ["Se", 0.3217, 0.81, 0.0039], ["Se", 0.3196, 0.8122, 0.1263], ["Mo", 0.8227, 0.4798, 0.0644], ["Se", 0.4887, 0.1439, 0.0032], ["Se", 0.4856, 0.143, 0.1251], ["Mo", 0.9881, 0.8112, 0.0648], ["Se", 0.6547, 0.479, 0.0042], ["Se", 0.6549, 0.4768, 0.1258], ["Mo", 0.9916, 0.3115, 0.0653], ["Se", 0.6524, 0.9748, 0.0052], ["Se", 0.6541, 0.9788, 0.1274], ["Sn", 0.423, 0.2512, 0.5597], ["O", 0.1864, 0.0351, 0.2781], ["Sn", 0.1915, 0.1749, 0.7612], ["Sn", 0.5318, 0.2064, 0.8111], ["O", 0.0422, 0.9688, 0.7606], ["O", 0.0914, 0.2925, 0.6307], ["O", 0.1202, 0.7658, 0.3278], ["O", 0.3984, 0.53, 0.6488], ["O", 0.2665, 0.2947, 0.8227], ["Sn", 0.4777, 0.4307, 0.3477], ["O", 0.2956, 0.3572, 0.7233], ["O", 0.1173, 0.8437, 0.6244], ["O", 0.4323, 0.2634, 0.4873], ["O", 0.5861, 0.4461, 0.7071], ["O", 0.4454, 0.2382, 0.3856], ["O", 0.6062, 0.4166, 0.812], ["O", 0.5846, 0.6662, 0.5342], ["Sn", 0.5757, 0.6035, 0.4673], ["O", 0.9231, 0.6237, 0.5772], ["O", 0.7309, 0.0885, 0.9075], ["O", 0.6425, 0.2139, 0.2165], ["O", 0.4335, 0.792, 0.726], ["O", 0.3699, 0.5119, 0.4533], ["O", 0.8834, 0.8007, 0.265], ["Sn", 0.0139, 0.0626, 0.4851], ["O", 0.9963, 0.2661, 0.3626], ["O", 0.6137, 0.4226, 0.5629], ["Sn", 0.8244, 0.2672, 0.3891], ["Sn", 0.389, 0.9154, 0.5146], ["O", 0.8739, 0.4507, 0.4738], ["O", 0.9087, 0.7243, 0.6944], ["Sn", 0.0883, 0.913, 0.691], ["O", 0.5003, 0.5098, 0.9012], ["O", 0.3541, 0.5194, 0.3561], ["O", 0.9237, 0.9815, 0.335], ["O", 0.5892, 0.795, 0.3379], ["O", 0.8267, 0.1219, 0.6173], ["O", 0.8422, 0.9507, 0.4527], ["O", 0.8609, 0.7362, 0.3622], ["Sn", 0.5644, 0.2684, 0.6867], ["O", 0.2388, 0.5118, 0.8629], ["Sn", 0.1082, 0.3186, 0.8476], ["Sn", 0.5815, 0.9754, 0.324], ["Sn", 0.1477, 0.9523, 0.5626], ["Sn", 0.0361, 0.8771, 0.3139], ["O", 0.3643, 0.0496, 0.5572], ["O", 0.1623, 0.1926, 0.4354], ["O", 0.344, 0.9566, 0.4464], ["Sn", 0.9069, 0.13, 0.3025], ["O", 0.8492, 0.3467, 0.5646], ["Zr", 0.2727, 0.3078, 0.6475], ["Sn", 0.4238, 0.7122, 0.6625], ["O", 0.8345, 0.1982, 0.4561], ["Sn", 0.3986, 0.9425, 0.7341], ["Zr", 0.6475, 0.978, 0.8479], ["O", 0.7496, 0.3674, 0.6522], ["O", 0.1175, 0.5192, 0.5404], ["O", 0.4004, 0.8474, 0.3553], ["Sn", 0.8575, 0.5689, 0.6495], ["Sn", 0.7894, 0.4842, 0.5313], ["O", 0.4677, 0.0044, 0.8027], ["Zr", 0.1859, 0.3464, 0.3942], ["O", 0.5114, 0.796, 0.8702], ["O", 0.7176, 0.6233, 0.6301], ["O", 0.9641, 0.9525, 0.5514], ["O", 0.2599, 0.6701, 0.4193], ["O", 0.7696, 0.4789, 0.2709], ["Sn", 0.7676, 0.7898, 0.6711], ["Zr", 0.8516, 0.5984, 0.4134], ["O", 0.0181, 0.5317, 0.6447], ["O", 0.588, 0.0194, 0.5048], ["O", 0.7534, 0.598, 0.479], ["Sn", 0.8719, 0.9751, 0.7775], ["O", 0.6062, 0.5434, 0.4009], ["Sn", 0.4313, 0.702, 0.3852], ["O", 0.6052, 0.7685, 0.6335], ["O", 0.4911, 0.0718, 0.681], ["O", 0.0296, 0.1104, 0.8849], ["O", 0.2728, 0.2793, 0.3426], ["Sn", 0.9558, 0.3415, 0.5065], ["O", 0.7631, 0.4054, 0.9116], ["Sn", 0.8342, 0.2884, 0.8906], ["O", 0.011, 0.3155, 0.9126], ["Sn", 0.3112, 0.1237, 0.4402], ["O", 0.7244, 0.9835, 0.2784], ["O", 0.8012, 0.422, 0.376], ["O", 0.206, 0.8662, 0.7286], ["O", 0.436, 0.2658, 0.6348], ["Sn", 0.4712, 0.4294, 0.7638], ["O", 0.0379, 0.218, 0.2497], ["O", 0.932, 0.3093, 0.709], ["Sn", 0.2543, 0.5791, 0.4855], ["O", 0.741, 0.0491, 0.7758], ["O", 0.0203, 0.1785, 0.7841], ["O", 0.4943, 0.5963, 0.7904], ["Sn", 0.337, 0.1353, 0.3236], ["O", 0.801, 0.9303, 0.8455], ["O", 0.574, 0.7758, 0.4387], ["Sn", 0.1285, 0.6667, 0.5902], ["O", 0.5039, 0.0947, 0.3067], ["Sn", 0.6471, 0.4726, 0.8829], ["O", 0.0387, 0.7118, 0.4284], ["O", 0.3105, 0.7458, 0.6191], ["O", 0.2122, 0.9982, 0.3781], ["O", 0.9495, 0.35, 0.8237], ["O", 0.1901, 0.1384, 0.5898], ["Sn", 0.8232, 0.2485, 0.7676], ["Sn", 0.2147, 0.8159, 0.3931], ["Sn", 0.433, 0.6026, 0.8572], ["O", 0.4788, 0.2407, 0.8812], ["O", 0.0037, 0.1991, 0.5294], ["O", 0.611, 0.5851, 0.2988], ["Sn", 0.69, 0.9829, 0.4562], ["O", 0.784, 0.224, 0.3139], ["O", 0.7979, 0.6607, 0.8877], ["O", 0.396, 0.2088, 0.7627], ["O", 0.7386, 0.8211, 0.7385], ["Sn", 0.7515, 0.7884, 0.3153], ["O", 0.9426, 0.9544, 0.6542], ["O", 0.1926, 0.1203, 0.689], ["O", 0.6777, 0.0581, 0.3885], ["O", 0.3869, 0.7434, 0.5177], ["O", 0.1558, 0.009, 0.4892], ["Sn", 0.654, 0.2823, 0.2834], ["O", 0.369, 0.3931, 0.5741], ["O", 0.6599, 0.2614, 0.7494], ["Sn", 0.5419, 0.5618, 0.5945], ["Sn", 0.906, 0.3142, 0.6374], ["O", 0.1027, 0.4075, 0.4522], ["O", 0.4924, 0.3131, 0.2926], ["O", 0.6948, 0.2011, 0.8354], ["Sn", 0.9831, 0.1008, 0.6001], ["O", 0.1829, 0.8032, 0.5347], ["H", 0.7173, 0.2811, 0.1977], ["H", 0.1005, 0.1844, 0.2515], ["H", 0.6663, 0.5505, 0.2832], ["H", 0.8489, 0.5217, 0.2909], ["H", 0.7744, 0.726, 0.876], ["H", 0.3987, 0.2486, 0.8766], ["H", 0.0044, 0.1418, 0.9143], ["H", 0.9392, 0.0359, 0.8722]]}, "structure_after_r2scan": {"lattice_angstrom": [[11.46, 0.0, 0.0], [-5.73, 9.924, 0.0], [0.0, 0.0, 27.104]], "sites_fractional": [["Mo", 0.1375, 0.6247, 0.0652], ["Se", 0.8077, 0.2913, 0.0047], ["Se", 0.8078, 0.2938, 0.1237], ["Mo", 0.304, 0.9581, 0.0642], ["Se", 0.9726, 0.6261, 0.0027], ["Se", 0.9701, 0.6251, 0.126], ["Mo", 0.1382, 0.1243, 0.0648], ["Se", 0.8044, 0.7931, 0.0032], ["Se", 0.8046, 0.7911, 0.1264], ["Mo", 0.3056, 0.459, 0.0653], ["Se", 0.9706, 0.1237, 0.0044], ["Se", 0.9723, 0.1245, 0.1265], ["Mo", 0.471, 0.7915, 0.0661], ["Se", 0.1408, 0.4601, 0.0038], ["Se", 0.1397, 0.4592, 0.1269], ["Mo", 0.4712, 0.2908, 0.0638], ["Se", 0.1375, 0.9582, 0.0029], ["Se", 0.1378, 0.9577, 0.126], ["Mo", 0.6378, 0.626, 0.0646], ["Se", 0.3038, 0.2919, 0.003], ["Se", 0.3058, 0.2908, 0.1259], ["Mo", 0.8035, 0.9577, 0.0655], ["Se", 0.4706, 0.6268, 0.004], ["Se", 0.4723, 0.6248, 0.1268], ["Mo", 0.6367, 0.1231, 0.0645], ["Se", 0.3049, 0.7905, 0.0037], ["Se", 0.3033, 0.7923, 0.1265], ["Mo", 0.8057, 0.4607, 0.0637], ["Se", 0.4714, 0.1236, 0.0025], ["Se", 0.4697, 0.1242, 0.1252], ["Mo", 0.9711, 0.7916, 0.0645], ["Se", 0.6379, 0.4601, 0.0031], ["Se", 0.6379, 0.4578, 0.1252], ["Mo", 0.9762, 0.2927, 0.0649], ["Se", 0.6357, 0.9551, 0.0042], ["Se", 0.6377, 0.9593, 0.1272], ["Sn", 0.4208, 0.2559, 0.5609], ["O", 0.1966, 0.0415, 0.2793], ["Sn", 0.1945, 0.1788, 0.7612], ["Sn", 0.5338, 0.2104, 0.813], ["O", 0.0442, 0.9712, 0.7598], ["O", 0.0951, 0.2978, 0.6308], ["O", 0.1253, 0.7712, 0.329], ["O", 0.4049, 0.537, 0.6507], ["O", 0.2661, 0.2934, 0.8229], ["Sn", 0.486, 0.4397, 0.3471], ["O", 0.3004, 0.3623, 0.7237], ["O", 0.1222, 0.8504, 0.6238], ["O", 0.4315, 0.2688, 0.4886], ["O", 0.5919, 0.4543, 0.7082], ["O", 0.4522, 0.2449, 0.387], ["O", 0.6054, 0.4185, 0.8142], ["O", 0.5881, 0.6708, 0.5344], ["Sn", 0.5808, 0.6089, 0.4676], ["O", 0.9251, 0.6293, 0.5778], ["O", 0.7357, 0.0873, 0.9072], ["O", 0.6365, 0.1925, 0.219], ["O", 0.4387, 0.7995, 0.7255], ["O", 0.3747, 0.5172, 0.4542], ["O", 0.8922, 0.807, 0.267], ["Sn", 0.0214, 0.0714, 0.4846], ["O", 0.0036, 0.2735, 0.3635], ["O", 0.6143, 0.4255, 0.5624], ["Sn", 0.8319, 0.2752, 0.3883], ["Sn", 0.3945, 0.9216, 0.5155], ["O", 0.8812, 0.4609, 0.4752], ["O", 0.9127, 0.7303, 0.6935], ["Sn", 0.0917, 0.9186, 0.6907], ["O", 0.4963, 0.5092, 0.9007], ["O", 0.3628, 0.5279, 0.3567], ["O", 0.9336, 0.9928, 0.3355], ["O", 0.5966, 0.8021, 0.3387], ["O", 0.8308, 0.1264, 0.6163], ["O", 0.8492, 0.9619, 0.4524], ["O", 0.8683, 0.7476, 0.365], ["Sn", 0.566, 0.2742, 0.6886], ["O", 0.2376, 0.5125, 0.8586], ["Sn", 0.1073, 0.318, 0.8478], ["Sn", 0.586, 0.9803, 0.3238], ["Sn", 0.1522, 0.9575, 0.5618], ["Sn", 0.0452, 0.8869, 0.3157], ["O", 0.369, 0.0554, 0.5575], ["O", 0.1692, 0.2, 0.435], ["O", 0.3506, 0.9632, 0.4471], ["Sn", 0.9148, 0.1399, 0.3023], ["O", 0.8528, 0.3519, 0.5648], ["Zr", 0.277, 0.3159, 0.6489], ["Sn", 0.43, 0.7196, 0.6625], ["O", 0.8374, 0.2077, 0.4562], ["Sn", 0.4033, 0.9498, 0.7341], ["Zr", 0.65, 0.9794, 0.8484], ["O", 0.7496, 0.371, 0.652], ["O", 0.1224, 0.5257, 0.541], ["O", 0.4062, 0.8533, 0.3558], ["Sn", 0.8581, 0.5718, 0.6501], ["Sn", 0.7917, 0.4886, 0.5322], ["O", 0.4675, 0.009, 0.8024], ["Zr", 0.1939, 0.3556, 0.3945], ["O", 0.5103, 0.798, 0.8693], ["O", 0.7201, 0.6274, 0.6297], ["O", 0.9696, 0.9605, 0.5506], ["O", 0.2675, 0.6777, 0.4203], ["O", 0.7711, 0.4819, 0.2688], ["Sn", 0.7722, 0.7962, 0.6694], ["Zr", 0.8594, 0.6066, 0.4145], ["O", 0.0192, 0.5356, 0.6452], ["O", 0.5931, 0.0258, 0.5048], ["O", 0.7582, 0.6038, 0.4795], ["Sn", 0.8733, 0.9781, 0.7767], ["O", 0.6109, 0.5485, 0.4014], ["Sn", 0.4389, 0.7094, 0.386], ["O", 0.6095, 0.776, 0.6318], ["O", 0.4947, 0.0784, 0.6806], ["O", 0.035, 0.1099, 0.8835], ["O", 0.2819, 0.2887, 0.3428], ["Sn", 0.9611, 0.3498, 0.5067], ["O", 0.7649, 0.4079, 0.91], ["Sn", 0.8349, 0.2884, 0.8926], ["O", 0.0134, 0.3162, 0.9121], ["Sn", 0.3171, 0.1296, 0.4405], ["O", 0.7324, 0.991, 0.2799], ["O", 0.812, 0.4323, 0.3777], ["O", 0.2111, 0.8718, 0.7265], ["O", 0.44, 0.2744, 0.6358], ["Sn", 0.4758, 0.4344, 0.7653], ["O", 0.0436, 0.2344, 0.2501], ["O", 0.9279, 0.3082, 0.709], ["Sn", 0.2595, 0.5853, 0.4863], ["O", 0.7413, 0.0508, 0.7747], ["O", 0.0219, 0.1804, 0.7827], ["O", 0.496, 0.6012, 0.7903], ["Sn", 0.3463, 0.1437, 0.3246], ["O", 0.8026, 0.9304, 0.8441], ["O", 0.582, 0.7831, 0.4392], ["Sn", 0.1301, 0.6722, 0.591], ["O", 0.511, 0.1027, 0.3097], ["Sn", 0.6476, 0.4767, 0.8858], ["O", 0.047, 0.7193, 0.4296], ["O", 0.3133, 0.7458, 0.618], ["O", 0.2174, 0.0048, 0.3789], ["O", 0.9495, 0.349, 0.8238], ["O", 0.1982, 0.1452, 0.5884], ["Sn", 0.8227, 0.2497, 0.7688], ["Sn", 0.2219, 0.8228, 0.3937], ["Sn", 0.432, 0.605, 0.8574], ["O", 0.4769, 0.2365, 0.8824], ["O", 0.0104, 0.2076, 0.5288], ["O", 0.621, 0.5942, 0.2996], ["Sn", 0.6961, 0.9924, 0.4559], ["O", 0.7949, 0.2366, 0.3136], ["O", 0.7975, 0.6642, 0.8851], ["O", 0.4003, 0.2129, 0.762], ["O", 0.7412, 0.8265, 0.7363], ["Sn", 0.761, 0.7981, 0.3166], ["O", 0.9469, 0.9603, 0.6526], ["O", 0.1944, 0.1261, 0.6884], ["O", 0.6845, 0.0656, 0.3878], ["O", 0.3941, 0.7506, 0.5172], ["O", 0.1595, 0.013, 0.4883], ["Sn", 0.6598, 0.2862, 0.2809], ["O", 0.3709, 0.4012, 0.5747], ["O", 0.6623, 0.2669, 0.7506], ["Sn", 0.5447, 0.5668, 0.5948], ["Sn", 0.9065, 0.3177, 0.6378], ["O", 0.1082, 0.4149, 0.4524], ["O", 0.5009, 0.3202, 0.293], ["O", 0.6946, 0.2004, 0.8365], ["Sn", 0.9891, 0.1088, 0.5994], ["O", 0.187, 0.8077, 0.5348], ["H", 0.7129, 0.2417, 0.1971], ["H", 0.1057, 0.2002, 0.2476], ["H", 0.6744, 0.5596, 0.2826], ["H", 0.8602, 0.526, 0.2831], ["H", 0.7731, 0.7307, 0.8755], ["H", 0.3939, 0.2399, 0.8796], ["H", 0.0127, 0.1322, 0.9156], ["H", 0.9445, 0.0358, 0.8714]]}, "definitions": "The barrier for holes is the channel's valence edge less the insulator's, and that for electrons is the insulator's conduction edge less the channel's. By our own rule, the glass's valence edge passes over one filled level for every 20 anions, which in oxides usually puts it 0.2 to 0.7 eV under the highest, and with nitrogen can put it further. Its conduction edge passes over up to as many empty levels that are spread over fewer than ten atoms.", "run_times": ["r²SCAN and HSE06 on the channel in our DFT code, 2 runs (3 to 12 atoms): 10 to 58 s each on 16 vCPUs (AMD EPYC).", "melt, quench and vibrations of the glass with PET-MAD, 6 runs (111 atoms): 1,731 to 2,697 s each on 4 vCPUs (AMD EPYC).", "r²SCAN relaxation of the glass in our DFT code, 6 runs (111 atoms): 116 to 517 s each on 16 vCPUs (AMD EPYC, Intel Xeon).", "levels of the glass in our DFT code, once with HSE06 and twice with dielectric-dependent PBE0, 6 runs (111 atoms): 345 to 764 s each on 16 vCPUs (AMD EPYC, Intel Xeon).", "melt and quench of the film with PET-MAD, 16 runs (141 atoms): 1,997 to 3,163 s each on 4 vCPUs (AMD EPYC).", "relaxation of the sheet on the film with PET-MAD and D3, 16 runs (177 atoms): 268 to 805 s each on 4 vCPUs (AMD EPYC, Intel Xeon).", "r²SCAN+rVV10 relaxation of the stack in our DFT code, 16 runs (177 atoms): 80 to 367 s each on 16 vCPUs (AMD EPYC, Intel Xeon)."]}